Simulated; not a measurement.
{"material": "amorphous Al₀.₉Mg₀.₁O₁.₂₄N₀.₁₄ on GaN", "family": "amorphous insulators on GaN and silicon carbide", "design": {"channel": "GaN", "host": "Al", "guest": "Mg", "share": 0.1, "nitrogen": 0.1}, "what": "one cell of amorphous Al₀.₉Mg₀.₁O₁.₂₄N₀.₁₄", "formula": "Al47Mg5N7O65", "method": "Quenched from the melt with the learned potential PET-MAD, which also gave the vibrations, and relaxed with its cell in r²SCAN (our DFT code). The gap with vibrations is from one snapshot, so its difference from the gap at rest is noisy. A gap is at Γ. It passes over one filled level for every 20 anions, and up to as many empty ones that are spread over fewer than ten atoms. The optical permittivity is from r²SCAN in VASP.", "check_against_measurements": {"summary": "Barriers for holes were compared with 18 photoemission values from three groups, mostly of simple oxides on GaN. A change of insulator within one group's values was 0.63 eV off, against 1.03 eV for predicting no change, but among the metal oxides alone it was hardly better than predicting no change. Barriers for electrons failed the same check (1.6 eV off, no better than no change), and oxynitrides, the interface's own dipole and the other properties are unchecked.", "properties": {"barrier for holes": {"bar": "missed, with an error in a change of 0.63 eV, where 0.5 was allowed and predicting no change gives 1.03", "least_change_taken_as_resolved": "0.65 eV"}}, "failed": {"barrier for electrons": "an error in a change of 1.63 eV, against a bar of 0.50 and 1.60 for predicting no change"}}, "known_limit": "Against 12 measured cases on GaN and SiC, ten of this method's conduction edges were within about 0.8 eV, as often high as low. MgO's was about 3 eV too low, and that of an oxide of Al and Ti 1.5 eV too high. So a change in the barrier for electrons between insulators was no better than predicting none.", "caveats": ["By our own rule, a cell is partly crystallised if its cations' strongest Bragg peak is over half a perfect crystal's. Glassy ones have 0.15 to 0.4 of it, and some lie between.", "The hybrid's gaps of these glasses can miss those of real films by about 2 eV either way. Silica's is 9.9 eV against a measured 8.9 (Afanas'ev and Stesmans, 2000), and MgO's barriers on GaN are 2.3 eV for holes and 0.1 for electrons, against a measured 1.2 and 2.8 (Supardan and colleagues, 2019)."], "quench_ps": 13.8, "partly_crystallised": false, "gap_ev": {"r2scan": 4.075, "hse06": 5.027, "dielectric_dependent_pbe0": 6.764, "dielectric_dependent_pbe0_with_vibrations": 6.501}, "cations": {"Al": {"anions_around": 4.319, "median_bond_angstrom": 1.795}, "Mg": {"anions_around": 4.8, "median_bond_angstrom": 2.069}}, "largest_force_left_ev_angstrom": 0.035, "structure_from_learned_potential": {"lattice_angstrom": [[11.354, 0.0, 0.0], [0.0, 11.354, 0.0], [0.0, 0.0, 11.354]], "sites_fractional": [["Mg", 0.8167, 0.658, 0.8979], ["O", 0.1528, 0.3531, 0.8162], ["N", 0.7847, 0.1737, 0.5619], ["O", 0.6969, 0.2367, 0.776], ["O", 0.5536, 0.4574, 0.7622], ["O", 0.9279, 0.8777, 0.0172], ["O", 0.4323, 0.8253, 0.9667], ["Al", 0.3716, 0.5858, 0.5598], ["O", 0.026, 0.9592, 0.2571], ["Mg", 0.4163, 0.6904, 0.2694], ["O", 0.3645, 0.069, 0.9481], ["N", 0.1189, 0.9673, 0.9315], ["O", 0.7584, 0.0324, 0.9373], ["O", 0.9552, 0.5648, 0.9606], ["Al", 0.9062, 0.9426, 0.1563], ["O", 0.3237, 0.2622, 0.4208], ["Al", 0.6814, 0.1529, 0.0011], ["Al", 0.6541, 0.5406, 0.1019], ["Mg", 0.6343, 0.3652, 0.8857], ["Al", 0.8644, 0.2143, 0.1669], ["O", 0.3239, 0.9012, 0.766], ["Al", 0.3911, 0.2066, 0.2915], ["Al", 0.6279, 0.3036, 0.2384], ["Al", 0.5727, 0.7567, 0.4923], ["Al", 0.0683, 0.4251, 0.1996], ["Al", 0.2189, 0.0615, 0.0231], ["Al", 0.386, 0.9608, 0.2212], ["O", 0.069, 0.5815, 0.2226], ["O", 0.7599, 0.8952, 0.2007], ["Al", 0.0748, 0.8184, 0.9786], ["Al", 0.4334, 0.9517, 0.8729], ["Al", 0.1808, 0.4442, 0.6953], ["O", 0.3667, 0.3728, 0.9244], ["O", 0.5536, 0.2239, 0.9617], ["Al", 0.6463, 0.2032, 0.6324], ["Al", 0.8352, 0.461, 0.2628], ["Al", 0.1108, 0.1998, 0.8356], ["O", 0.718, 0.7819, 0.5378], ["O", 0.4559, 0.6159, 0.9129], ["O", 0.3142, 0.5222, 0.7106], ["Al", 0.3378, 0.6975, 0.9812], ["O", 0.083, 0.9306, 0.6647], ["Al", 0.0336, 0.4536, 0.4717], ["N", 0.1841, 0.6776, 0.9442], ["Al", 0.5778, 0.4885, 0.6069], ["O", 0.8637, 0.7457, 0.3379], ["Al", 0.167, 0.0519, 0.5831], ["N", 0.9585, 0.1376, 0.8187], ["O", 0.5867, 0.7357, 0.3379], ["O", 0.2785, 0.7295, 0.5845], ["Al", 0.3519, 0.8593, 0.6169], ["Al", 0.7894, 0.6535, 0.5993], ["O", 0.5664, 0.9661, 0.803], ["Al", 0.1667, 0.8704, 0.2421], ["Al", 0.7782, 0.0941, 0.4297], ["O", 0.9251, 0.413, 0.5798], ["O", 0.6149, 0.3386, 0.5624], ["O", 0.5999, 0.6868, 0.1047], ["O", 0.9187, 0.5163, 0.3765], ["Al", 0.9213, 0.4786, 0.7164], ["O", 0.6506, 0.0285, 0.3784], ["O", 0.7892, 0.2683, 0.9855], ["Al", 0.9629, 0.8315, 0.7036], ["Al", 0.9982, 0.0583, 0.3723], ["O", 0.5232, 0.2714, 0.3418], ["O", 0.7481, 0.3496, 0.3236], ["O", 0.3357, 0.6171, 0.4065], ["O", 0.0642, 0.5431, 0.7291], ["Al", 0.9383, 0.0276, 0.9427], ["Al", 0.4038, 0.221, 0.9941], ["Mg", 0.8964, 0.0715, 0.6543], ["O", 0.3775, 0.2228, 0.1448], ["O", 0.3222, 0.8364, 0.287], ["O", 0.1665, 0.4543, 0.0789], ["O", 0.4867, 0.8805, 0.5355], ["Al", 0.8506, 0.8293, 0.4671], ["O", 0.0951, 0.3622, 0.3426], ["O", 0.8906, 0.9774, 0.466], ["Al", 0.173, 0.2718, 0.4455], ["O", 0.1108, 0.7812, 0.3642], ["Al", 0.5598, 0.7325, 0.9621], ["O", 0.1916, 0.1142, 0.7272], ["O", 0.692, 0.1615, 0.1651], ["Al", 0.7182, 0.7355, 0.2476], ["O", 0.8377, 0.9214, 0.7368], ["O", 0.4076, 0.0596, 0.3402], ["O", 0.9199, 0.0896, 0.0908], ["Al", 0.4724, 0.301, 0.4902], ["O", 0.3259, 0.6468, 0.1278], ["Al", 0.0642, 0.6191, 0.8627], ["O", 0.2448, 0.9947, 0.1601], ["O", 0.6891, 0.7761, 0.8908], ["Al", 0.1822, 0.9674, 0.7882], ["N", 0.0983, 0.1312, 0.4682], ["O", 0.094, 0.5955, 0.4702], ["Al", 0.7096, 0.9227, 0.834], ["O", 0.8261, 0.5996, 0.7372], ["O", 0.925, 0.7462, 0.5781], ["N", 0.176, 0.2083, 0.9858], ["O", 0.4369, 0.4448, 0.5366], ["O", 0.8944, 0.3842, 0.8345], ["O", 0.7617, 0.5851, 0.2067], ["O", 0.7135, 0.5354, 0.5406], ["O", 0.73, 0.5065, 0.9701], ["Al", 0.4504, 0.0283, 0.4863], ["Al", 0.8396, 0.2401, 0.8352], ["O", 0.5041, 0.153, 0.5651], ["Al", 0.6475, 0.0061, 0.2272], ["Al", 0.2093, 0.6964, 0.4471], ["O", 0.1159, 0.7814, 0.1263], ["Al", 0.1697, 0.6252, 0.1083], ["O", 0.3027, 0.9902, 0.5471], ["N", 0.9187, 0.3745, 0.1465], ["Al", 0.8731, 0.4304, 0.9899], ["O", 0.8787, 0.1428, 0.3118], ["O", 0.5908, 0.4102, 0.1392], ["Mg", 0.7774, 0.3645, 0.5007], ["Al", 0.2134, 0.3594, 0.9668], ["Al", 0.4182, 0.4902, 0.8262], ["O", 0.5144, 0.6466, 0.5884], ["O", 0.1545, 0.379, 0.559], ["Al", 0.0028, 0.6553, 0.3464], ["O", 0.5225, 0.9673, 0.1536], ["O", 0.996, 0.7585, 0.8346]]}, "structure_after_r2scan": {"lattice_angstrom": [[11.321, -0.283, 0.084], [-0.283, 11.415, 0.106], [0.084, 0.106, 11.21]], "sites_fractional": [["Mg", 0.8216, 0.6668, 0.8976], ["O", 0.154, 0.3549, 0.8214], ["N", 0.7831, 0.1752, 0.5608], ["O", 0.7036, 0.2419, 0.7817], ["O", 0.5565, 0.4613, 0.7629], ["O", 0.9214, 0.8786, 0.0181], ["O", 0.4443, 0.8274, 0.9597], ["Al", 0.3702, 0.5801, 0.5544], ["O", 0.0217, 0.9628, 0.2579], ["Mg", 0.416, 0.6907, 0.2674], ["O", 0.3684, 0.0597, 0.9474], ["N", 0.1162, 0.9722, 0.9287], ["O", 0.7557, 0.0331, 0.9356], ["O", 0.9576, 0.5768, 0.9654], ["Al", 0.9013, 0.9464, 0.157], ["O", 0.318, 0.2539, 0.4278], ["Al", 0.6719, 0.1477, 0.9962], ["Al", 0.6538, 0.5367, 0.1012], ["Mg", 0.6319, 0.3664, 0.8852], ["Al", 0.859, 0.2143, 0.1532], ["O", 0.3271, 0.9016, 0.7638], ["Al", 0.3859, 0.2014, 0.2967], ["Al", 0.6215, 0.2945, 0.2354], ["Al", 0.5731, 0.7557, 0.4936], ["Al", 0.0682, 0.4281, 0.202], ["Al", 0.2232, 0.0551, 0.0237], ["Al", 0.3779, 0.9501, 0.2315], ["O", 0.0696, 0.5823, 0.2248], ["O", 0.7554, 0.8955, 0.2088], ["Al", 0.068, 0.8224, 0.9785], ["Al", 0.4406, 0.9537, 0.8655], ["Al", 0.1787, 0.4479, 0.6987], ["O", 0.3723, 0.3794, 0.9273], ["O", 0.5479, 0.221, 0.9584], ["Al", 0.6481, 0.2026, 0.6385], ["Al", 0.8322, 0.4565, 0.2616], ["Al", 0.123, 0.1983, 0.8351], ["O", 0.7184, 0.7814, 0.5404], ["O", 0.4563, 0.6202, 0.911], ["O", 0.3165, 0.5233, 0.7103], ["Al", 0.3403, 0.7041, 0.9748], ["O", 0.0941, 0.9307, 0.6628], ["Al", 0.0338, 0.4528, 0.4739], ["N", 0.1853, 0.6912, 0.9405], ["Al", 0.5771, 0.4877, 0.6046], ["O", 0.8606, 0.7398, 0.3372], ["Al", 0.1773, 0.0526, 0.5773], ["N", 0.965, 0.146, 0.8195], ["O", 0.5853, 0.7316, 0.3384], ["O", 0.2817, 0.7272, 0.5779], ["Al", 0.3506, 0.8601, 0.612], ["Al", 0.7883, 0.6552, 0.6022], ["O", 0.5742, 0.9741, 0.7911], ["Al", 0.1523, 0.8694, 0.2457], ["Al", 0.7713, 0.094, 0.4301], ["O", 0.9239, 0.4103, 0.5859], ["O", 0.6142, 0.3381, 0.5696], ["O", 0.6087, 0.6837, 0.1012], ["O", 0.9154, 0.5079, 0.3788], ["Al", 0.9203, 0.481, 0.7192], ["O", 0.6352, 0.0269, 0.3866], ["O", 0.7909, 0.259, 0.9969], ["Al", 0.9659, 0.8398, 0.7004], ["Al", 0.9916, 0.0634, 0.3701], ["O", 0.5192, 0.2676, 0.3471], ["O", 0.7425, 0.342, 0.3214], ["O", 0.3328, 0.6095, 0.4021], ["O", 0.0664, 0.5459, 0.7311], ["Al", 0.9386, 0.0281, 0.9385], ["Al", 0.3944, 0.2194, 0.9923], ["Mg", 0.909, 0.0887, 0.6473], ["O", 0.3809, 0.2173, 0.1479], ["O", 0.3056, 0.8262, 0.3036], ["O", 0.1665, 0.4568, 0.0775], ["O", 0.4903, 0.8774, 0.534], ["Al", 0.8521, 0.8288, 0.4629], ["O", 0.0933, 0.3618, 0.3452], ["O", 0.8806, 0.9791, 0.4617], ["Al", 0.1687, 0.2745, 0.4507], ["O", 0.0976, 0.7825, 0.3707], ["Al", 0.5648, 0.7336, 0.9594], ["O", 0.2019, 0.118, 0.723], ["O", 0.678, 0.1497, 0.1647], ["Al", 0.7167, 0.7293, 0.2467], ["O", 0.8484, 0.9316, 0.7362], ["O", 0.4069, 0.0554, 0.3399], ["O", 0.9226, 0.0905, 0.0871], ["Al", 0.4715, 0.2958, 0.4967], ["O", 0.3231, 0.6578, 0.125], ["Al", 0.0661, 0.6288, 0.8594], ["O", 0.2436, 0.9856, 0.1629], ["O", 0.6931, 0.7791, 0.8807], ["Al", 0.1911, 0.9709, 0.7868], ["N", 0.0886, 0.1317, 0.4764], ["O", 0.0958, 0.5951, 0.4682], ["Al", 0.7137, 0.9276, 0.8258], ["O", 0.8271, 0.5976, 0.7391], ["O", 0.9248, 0.7515, 0.5781], ["N", 0.2032, 0.2056, 0.9821], ["O", 0.4362, 0.4394, 0.536], ["O", 0.8987, 0.3886, 0.8438], ["O", 0.76, 0.5798, 0.2085], ["O", 0.7155, 0.5371, 0.5383], ["O", 0.7332, 0.5061, 0.9698], ["Al", 0.4741, 0.0259, 0.4791], ["Al", 0.8456, 0.2421, 0.8434], ["O", 0.506, 0.1493, 0.5703], ["Al", 0.6386, 0.9968, 0.2319], ["Al", 0.2152, 0.703, 0.4352], ["O", 0.1054, 0.7822, 0.1268], ["Al", 0.166, 0.6335, 0.1051], ["O", 0.3091, 0.9898, 0.5413], ["N", 0.9191, 0.3767, 0.1459], ["Al", 0.8768, 0.4405, 0.9937], ["O", 0.8723, 0.1417, 0.3051], ["O", 0.5894, 0.4029, 0.1356], ["Mg", 0.7763, 0.3684, 0.4992], ["Al", 0.2189, 0.3624, 0.9699], ["Al", 0.422, 0.4949, 0.8248], ["O", 0.5145, 0.641, 0.5872], ["O", 0.1527, 0.3814, 0.5625], ["Al", 0.9985, 0.6518, 0.3505], ["O", 0.5149, 0.939, 0.1664], ["O", 0.9928, 0.7628, 0.833]]}, "run_times": ["r²SCAN and HSE06 on the channel's crystal in our DFT code (4 atoms): 11 s on 16 vCPUs (Intel Xeon).", "melt, quench and vibrations of the glass with PET-MAD, 6 runs (124 atoms): 2,934 to 4,886 s each on 4 vCPUs (AMD EPYC).", "r²SCAN relaxation of the glass in our DFT code, 6 runs (124 atoms): 130 to 419 s each on 16 vCPUs (Intel Xeon).", "levels of the glass in our DFT code, once with HSE06 and twice with dielectric-dependent PBE0, 6 runs (124 atoms): 230 to 488 s each on 16 vCPUs (Intel Xeon).", "melt and quench of the insulator on the channel with PET-MAD, 10 runs (312 atoms): 1,017 to 2,799 s each on 16 vCPUs (AMD EPYC, Intel Xeon).", "r²SCAN relaxation of the stack in our DFT code, 10 runs (402 atoms): 338 to 903 s each on 16 vCPUs (Intel Xeon)."]}